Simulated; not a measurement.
{"property": "how strain changes a hop's barrier", "host": "silicon", "formula": "Si", "defect": "an interstitial He", "symbol": "He_i", "method": "Plane-wave PAW DFT, in a supercell of 256 sites with one k-point away from Γ, Gaussian smearing of 0.01 eV and no symmetry, at 0 K and without vibrations, dispersion or spin–orbit coupling. The starts are the lowest form and the highest saddle of the lowest path for long-range travel that a search with elastic bands had found in r²SCAN, without strain and with an older build. r²SCAN relaxed the atoms to 0.005 eV/Å without strain, and to 0.01 at each strain of the series. The saddle, to twice those forces, came from a minimum-mode search that tested its curvature and order once but not its ends, and was mostly followed by relaxations across that mode and our own Newton steps along it. HSE06 and PBEsol each moved the atoms again, without strain. Each method has its own lattice and elastic constants, and its cutoff's middle is 450 eV in r²SCAN, 390 eV in HSE06 and 390 eV in PBEsol. Each relaxed cell was searched for lower electronic states. A strained one starts from the unstrained structure and magnetic order, so another form may come lower under strain. Dipoles come from the stress less the perfect supercell's, averaged over the defect's own symmetry.", "known_error": "This kind missed its check against measurements. The main methods missed five measured migration volumes, all small, by 93% of their mean size on average. Only one was in a host with a gap, germanium, where r²SCAN has the right sign but over twice the size. No saddle's anisotropy was checked. A migration volume can depend on the supercell's size, mostly in oxides and Ge. In r²SCAN a larger supercell changed 13 of 77 migration volumes by over 10% and 0.5 Å³, with a median of 19% among those. Ten of them were among the 32 in oxides, and two among the five in Ge.", "definitions": "Strain and stress are positive in tension. The conventional cell's a lies along x and its b in the plane of x and y, and tensors are listed as xx, yy, zz, yz, xz and xy. The elastic dipole is minus the formation energy's slope in the strain, with the atoms' chemical potentials fixed. The relaxation volume is that energy's slope in the pressure, where 1 Å³ is 6.24 meV/GPa. It's the crystal's change of volume at a fixed number of sites. An atom's listed neighbours are only its nearest, and may leave out bonds that are over about a tenth longer. The barrier is the saddle's energy over the lowest form's, which needn't lie beside it, and leaves out the defect's formation. The migration dipole is the saddle's less the mean over the lowest form's orientations, and a positive migration volume means that pressure raises the barrier. Under biaxial strain the crystal is a film on the named plane with a free face, and under uniaxial stress a bar along the named direction with free sides, both by linear elasticity. Slopes are for the printed orientation under each equivalent plane or direction. The series takes at each sign the one that lowers the energy most, as if the defect could turn, and does so for the form and the saddle separately, so it gives the easiest copy of this hop, which needn't be enough for long-range travel. The barrier's slopes hold only while a strain splits the lowest form's orientations by less than kT.", "notes": ["This charge needn't be the stable one at a given Fermi level."], "host_crystal": {"space_group": "Fd-3m", "a_b_c_Å": {"r²SCAN": [5.444, 5.444, 5.444], "HSE06": [5.439, 5.439, 5.439], "PBEsol": [5.432, 5.432, 5.432]}, "volume_per_atom_Å3": {"r²SCAN": 20.17, "HSE06": 20.11, "PBEsol": 20.04}, "bulk_modulus_GPa": {"r²SCAN": 97, "HSE06": 98, "PBEsol": 94}, "elastic_constants_in_r²SCAN_GPa": {"C11": 168, "C12": 61, "C44": 81}, "band_gap_eV": {"r²SCAN": 0.77, "HSE06": 1.14, "PBEsol": 0.47}, "gap_under_pressure_meV_per_GPa": {"r²SCAN": -17.7, "HSE06": -17.8, "PBEsol": -18.8}}, "lowest_form": {"charge": 0, "net_spin_μB": 0, "structure_in_r²SCAN": {"point_group_within_0.04_Å": "-43m", "in_words": "One He lies between the sites, with 4 Si at 2.40 Å and 6 Si at 2.73 Å.", "nearest_atoms_Å": ["He 0.00 0.00 0.00", "Si -1.39 -1.39 1.39", "Si 1.39 1.39 1.39", "Si 1.39 -1.39 -1.39", "Si -1.39 1.39 -1.39", "Si 0.00 0.00 -2.73", "Si 0.00 -2.73 0.00", "Si 2.73 0.00 0.00", "Si -2.73 0.00 0.00", "Si 0.00 2.73 0.00", "Si 0.00 0.00 2.73"]}, "Bader_charges_and_volumes_in_r²SCAN": "He -0.09 e and 5.4 Å³", "elastic_dipole_eV": {"r²SCAN": [2.7, 2.7, 2.7, 0.0, 0.0, 0.0], "HSE06": [2.5, 2.5, 2.5, 0.0, 0.0, 0.0], "PBEsol": [2.3, 2.3, 2.3, 0.0, 0.0, 0.0]}, "relaxation_volume_Å3": {"r²SCAN": 4.4, "HSE06": 4.2, "PBEsol": 4.0}}, "saddle": {"charge": 0, "net_spin_μB": 0, "structure_in_r²SCAN": {"point_group_within_0.04_Å": "-3m", "in_words": "One He lies between the sites, with 6 Si at 2.33 Å.", "nearest_atoms_Å": ["He 0.00 0.00 0.00", "Si -2.09 -0.72 -0.72", "Si 0.72 2.09 -0.72", "Si -0.72 0.72 -2.09", "Si 0.72 -0.72 2.09", "Si -0.72 -2.09 0.72", "Si 2.09 0.72 0.72"]}, "Bader_charges_and_volumes_in_r²SCAN": "He -0.09 e and 5.4 Å³", "elastic_dipole_eV": {"r²SCAN": [3.8, 3.8, 3.8, -2.1, 2.1, 2.1], "HSE06": [3.7, 3.7, 3.7, -2.0, 2.0, 2.0], "PBEsol": [3.4, 3.4, 3.4, -1.9, 1.9, 1.9]}, "relaxation_volume_Å3": {"r²SCAN": 6.3, "HSE06": 6.1, "PBEsol": 5.9}}, "hop": {"largest_moves_between_its_ends": "He by (1.4, -1.4, -1.4) Å", "barrier_eV": {"r²SCAN": 0.75, "HSE06": 0.73, "PBEsol": 0.69}, "migration_dipole_eV": {"r²SCAN": [1.1, 1.1, 1.1, -2.1, 2.1, 2.1], "HSE06": [1.2, 1.2, 1.2, -2.0, 2.0, 2.0], "PBEsol": [1.1, 1.1, 1.1, -1.9, 1.9, 1.9]}, "migration_volume_Å3": {"r²SCAN": 1.9, "HSE06": 1.9, "PBEsol": 1.9}, "slopes_of_the_barrier": {"meV_per_%_of_biaxial_strain": {"(0 0 1), (0 1 0), (1 0 0)": {"r²SCAN": -15, "HSE06": -15, "PBEsol": -13}}, "meV_per_%_of_strain_under_uniaxial_stress": {"[1 1 0], [1 0 1], [0 1 -1]": {"r²SCAN": -29, "HSE06": -28, "PBEsol": -27}, "[1 -1 0], [1 0 -1], [0 1 1]": {"r²SCAN": 16, "HSE06": 15, "PBEsol": 15}}}, "classical_rates_with_an_assumed_prefactor_of_1e13_per_s": {"at_400_°C": {"log10_of_hops_per_s": {"r²SCAN": 7.4, "HSE06": 7.5, "PBEsol": 7.9}, "factor_at_1_GPa_of_pressure": {"r²SCAN": 0.82, "HSE06": 0.81, "PBEsol": 0.82}, "range_of_the_methods_in_decades": 0.5}, "at_1000_°C": {"log10_of_hops_per_s": {"r²SCAN": 10.0, "HSE06": 10.1, "PBEsol": 10.3}, "factor_at_1_GPa_of_pressure": {"r²SCAN": 0.9, "HSE06": 0.9, "PBEsol": 0.9}, "range_of_the_methods_in_decades": 0.3}}}, "agreement_of_the_methods": "Each of the defect's volumes and slopes has 3 methods. Of the 6 that aren't close to zero, they agree on every sign, and their range is a median 8% of the largest size.", "series_in_r²SCAN": {"hydrostatic_pressure": {"volume_change_%": [-1.5, 0.0, 1.5], "pressure_GPa": [1.5, 0.0, -1.4], "lowest_form": {"change_in_formation_energy_meV": [40, 0, -39], "mean_distance_from_He_to_its_4_nearest_Si_Å": [2.393, 2.405, 2.417]}, "saddle": {"change_in_formation_energy_meV": [58, 0, -56], "mean_distance_from_He_to_its_6_nearest_Si_Å": [2.32, 2.331, 2.343]}, "barrier_eV": [0.771, 0.754, 0.737]}, "biaxial_strain_on_(0 0 1)_unless_another_is_named": {"strain_%": [-2.0, -1.0, 0.0, 1.0, 2.0], "stress_GPa": [-3.91, -1.9, 0.0, 1.78, 3.46], "volume_change_per_unit_strain": 1.27, "lowest_form": {"change_in_formation_energy_meV": [74, 35, 0, -32, -61], "mean_distance_from_He_to_its_4_nearest_Si_Å": [2.386, 2.395, 2.405, 2.414, 2.424]}, "saddle": {"change_in_formation_energy_meV": [98, 49, 0, -48, -94], "mean_distance_from_He_to_its_6_nearest_Si_Å": [2.312, 2.322, 2.331, 2.341, 2.351]}, "barrier_eV": [0.778, 0.767, 0.754, 0.738, 0.72]}, "uniaxial_stress_along_[1 1 0]_unless_another_is_named": {"strain_%": [-1.0, 0.0, 1.0], "stress_GPa": [-1.76, 0.0, 1.69], "volume_change_per_unit_strain": 0.59, "lowest_form": {"change_in_formation_energy_meV": [16, 0, -15], "mean_distance_from_He_to_its_4_nearest_Si_Å": [2.4, 2.405, 2.409]}, "saddle": {"direction": ["[1 -1 0]", null, "[1 1 0]"], "change_in_formation_energy_meV": [0, 0, -44], "mean_distance_from_He_to_its_6_nearest_Si_Å": [2.33, 2.331, 2.339]}, "barrier_eV": [0.737, 0.754, 0.725]}}, "run_times": ["r²SCAN relaxation and search for lower states of the perfect supercell, in the DFT code (256 atoms): 158 s on 16 vCPUs (AMD EPYC).", "r²SCAN relaxation and search for lower states, in the DFT code (257 atoms): 143 s on 16 vCPUs (AMD EPYC).", "r²SCAN relaxations and searches for lower states under strain of the perfect supercell, in the DFT code, 4 runs (256 atoms): 170 to 331 s each on 16 vCPUs (AMD EPYC).", "r²SCAN relaxations and searches for lower states under strain, in the DFT code (257 atoms): 1,176 s on 16 vCPUs (AMD EPYC).", "r²SCAN saddle search and search for lower states, in the DFT code (257 atoms): 699 s on 16 vCPUs (AMD EPYC).", "r²SCAN saddle searches and searches for lower states under strain, in the DFT code (257 atoms): 1,318 s on 16 vCPUs (AMD EPYC).", "HSE06 relaxation and search for lower states of the perfect supercell, in the DFT code (256 atoms): 30 s on one H200.", "HSE06 relaxation and search for lower states, in the DFT code (257 atoms): 39 s on one H200.", "HSE06 saddle search and search for lower states, in the DFT code (257 atoms): 39 s on one H200.", "PBEsol relaxation and search for lower states of the perfect supercell, in the DFT code (256 atoms): 60 s on 16 vCPUs (AMD EPYC).", "PBEsol relaxation and search for lower states, in the DFT code (257 atoms): 134 s on 16 vCPUs (AMD EPYC).", "PBEsol saddle search and search for lower states, in the DFT code (257 atoms): 124 s on 16 vCPUs (AMD EPYC)."]}